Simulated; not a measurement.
{"material": "amorphous Hf₇₁Ta₂₉ oxide", "nominal_atomic_percent": {"Hf": 22.58, "O": 68.2, "Ta": 9.22}, "how_its_cells_were_made": "The learned potential PET-MAD-S 1.6 cooled 6 melts of about 101 atoms (starting temperature 4300 to 4500 K) at 94 to 99 K/ps, with its pressure corrected to DFT's, to 45% of their starting temperature, and then to 300 K in a few ps. VASP, in r²SCAN+rVV10 without spin, then relaxed each glass's atoms and volume at 0 K. Springs kept the hot anions from pairing. So fast a quench leaves more disorder than a real glass has, and the composition may really crystallise or unmix.", "cell": "Number 2 of 6. One cell's values scatter about the glass's.", "atoms_in_the_cell": {"Hf": 23, "O": 66, "Ta": 8}, "structure": {"method": "A learned potential's quench, last relaxed in r²SCAN+rVV10 by our DFT code.", "cubic_cell_side_angstrom": 10.46, "positions_angstrom": {"Hf": [[7.29, 1.37, 5.59], [4.41, 3.02, 5.93], [3.45, 0.27, 0.3], [5.21, 2.45, 2.45], [6.73, 8.11, 1.73], [1.54, 8.97, 8.48], [4.62, 7.79, 9.21], [1.94, 0.85, 5.81], [7.05, 5.16, 0.56], [3.41, 6.97, 6.1], [1.64, 2.59, 8.7], [5.06, 2.22, 8.98], [7.98, 8.33, 5.5], [3.28, 4.46, 0.42], [7.07, 0.57, 0.61], [8.77, 2.77, 9.21], [0.1, 0.25, 0.32], [8.94, 3.16, 2.47], [1.68, 1.99, 2.9], [6.38, 5.73, 3.96], [4.88, 10.01, 7.01], [4.98, 9.9, 3.93], [3.03, 4.82, 3.91]], "O": [[8.65, 9.09, 7.36], [1.8, 0.71, 1.34], [0.31, 1.66, 4.71], [1.71, 0.4, 9.3], [0.03, 8.85, 9.9], [0.16, 4.44, 5.11], [4.71, 6.44, 7.6], [5.76, 1.59, 7.0], [4.94, 4.05, 3.72], [10.25, 6.44, 6.72], [6.93, 1.96, 9.47], [3.47, 8.66, 7.73], [7.45, 4.45, 8.85], [7.47, 4.58, 2.64], [8.31, 6.85, 1.17], [10.34, 6.22, 2.83], [5.18, 1.3, 0.57], [5.81, 1.79, 4.34], [1.53, 10.33, 3.91], [9.92, 1.14, 2.32], [3.9, 0.52, 5.44], [5.3, 3.97, 0.52], [0.63, 1.85, 7.07], [4.45, 6.3, 4.46], [2.88, 5.77, 2.07], [0.47, 3.5, 2.54], [1.28, 9.69, 6.68], [4.39, 0.29, 8.9], [1.94, 4.52, 9.23], [6.35, 4.57, 5.86], [1.78, 6.93, 8.06], [3.14, 3.27, 2.11], [2.88, 8.76, 10.23], [7.56, 9.06, 10.44], [3.23, 2.46, 10.03], [4.41, 8.59, 5.5], [6.1, 8.89, 8.24], [4.95, 3.91, 7.92], [6.71, 7.91, 3.85], [8.34, 6.28, 4.76], [0.19, 2.3, 10.01], [0.5, 6.13, 0.04], [9.91, 8.35, 4.62], [3.98, 8.52, 2.89], [1.84, 6.54, 4.78], [1.53, 8.08, 1.79], [9.14, 6.68, 8.97], [3.99, 0.81, 2.67], [8.52, 2.77, 4.57], [6.49, 10.02, 2.4], [3.13, 2.1, 7.26], [5.81, 6.33, 1.93], [8.82, 0.84, 10.12], [6.45, 6.65, 9.53], [8.66, 3.85, 0.51], [8.64, 10.46, 4.77], [7.26, 2.02, 1.98], [9.68, 9.18, 1.99], [5.04, 8.62, 0.62], [8.45, 2.27, 7.08], [2.72, 2.71, 4.58], [3.32, 4.73, 5.96], [6.48, 9.91, 5.64], [10.2, 4.01, 7.91], [7.28, 6.97, 6.99], [3.79, 6.34, 10.34]], "Ta": [[7.88, 8.1, 8.73], [10.25, 7.28, 1.33], [3.29, 7.58, 1.47], [0.36, 5.79, 8.54], [10.32, 6.36, 4.85], [6.31, 5.34, 7.59], [10.13, 10.13, 3.65], [9.93, 2.94, 5.96]]}}, "density": {"method": "The volume that VASP's r²SCAN+rVV10 gave after the learned potential's quench.", "known_error": "It was 4% from the measured density (root mean square) in 45 oxide glasses and dense films.", "g_per_cm3": 9.59}, "thermal_conductivity": {"method": "Calculated by the harmonic theory of Allen and Feldman, in r²SCAN+rVV10 without spin, by our plane-wave PAW DFT code. That relaxed the cell's atoms again at its volume, to 0.003 eV/Å, and found its force constants by perturbation theory, at 500 eV and Γ. They were interpolated to 4×4×4 wavevectors, with the long-ranged forces of the Born charges. A mode's diffusivity sums its couplings to the others by the heat flux, and we gave that sum's delta function a Gaussian's standard deviation of 1.2 meV, which is four spacings of the lower half of the modes. The modes have Bose–Einstein statistics, and the structure is frozen at every temperature. Anharmonicity, the long free paths of sound waves, any electrons' heat and a film's interfaces are left out.", "known_error": "It usually reads low, and it failed its check on films. For about 55 bulk oxide glasses at room temperature, it gave a median 0.8 of the measured value, and 0.65 to 1.1 for eight in ten. About a quarter of those were measured as diffusivities, which we multiplied by our own heat capacities. For 19 oxide and nitride films the median was 0.8 too, but that range was 0.5 to 1.6, and it predicted the changes between one laboratory's films no better than assuming none. In–Zn and In–Ga–Zn oxides read 0.45 to 0.75, and no oxide of Hf or Zr could be checked. Other temperatures are nearly unchecked, and the cold values can be much lower still, as Si₃N₄'s was at 100 K.", "at_300_k_w_per_m_k": 0.885, "along_x_y_and_z_at_300_k_w_per_m_k": [0.843, 0.896, 0.916], "by_temperature_w_per_m_k": {"100 K": 0.42, "150 K": 0.589, "200 K": 0.719, "250 K": 0.815, "300 K": 0.885, "400 K": 0.974, "500 K": 1.02, "600 K": 1.05}}, "dielectric_response": {"method": "Perturbation theory in r²SCAN+rVV10 by our DFT code, on a shifted 2×2×2 mesh, with the ions' part from the harmonic modes at Γ. One soft mode can dominate that part in a cell.", "known_error": "These weren't themselves checked against measurements. In 356 oxide cells both constants were a median 2% above those of a method in VASP, whose static constant erred by about 25% against measured oxides. That one was 1.6 to 1.8 times too high for five of nine films with much La or Zr, and only 0.4 to 0.6 of the four highest measured constants, those of Nb₂O₅, SrTa₂O₆, LaLuO₃ and a bismuth borate.", "electronic_dielectric_constant": 4.71, "static_dielectric_constant": 21.7, "mean_born_charges_e": {"Hf": 5.12, "O": -2.54, "Ta": 6.25}}, "run_times": ["r²SCAN+rVV10 relaxation, perturbation theory with a field and Allen–Feldman sums in our DFT code (97 atoms): 826 s on 16 vCPUs (AMD EPYC)."]}